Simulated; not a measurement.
{"formula": "C6H6AgBF4N4", "space_group": "Pc", "property": "Bader charges", "method": {"name": "r²SCAN+rVV10, with Bader's analysis of the density", "program": "our DFT code", "known_error": "In our tests on over 100 crystals, our DFT code's and VASP's mean charges of an element differed by 0.01 e in the median, and by about 0.3 e at most, in perchlorates, where our DFT code's match a calculation with all the electrons."}, "notes": ["Sites are numbered by element in the order of the structure's list, and are given only where an element's atoms differ by 0.05 e or more.", "A Bader charge is not an oxidation state: in a salt it's usually smaller, and in an alloy it also counts how the atoms share the space.", "Our own script averages the atoms' charges, and gives any maximum of the density on a bond between two like atoms of a non-metal or metalloid to those atoms.", "The remaining notes are on the crystal's structure and ground state.", "r²SCAN+rVV10 puts Cu's and Ag's filled d levels too high, so such a compound's gap is typically 0.6 to 1.1 eV too narrow, and can close."], "caution": "The crystal's structure or ground state is in some doubt; see the notes after the results.", "values": {"mean_charges_e": {"Ag": 0.63, "B": 2.52, "C": 0.33, "N": -0.81, "H": 0.26, "F": -0.87}, "charges_of_unlike_sites_e": {"C1": 0.51, "C2": 0.45, "C3": 0.03, "C4": 0.03, "C5": 0.46, "C6": 0.5, "N1": -0.76, "N2": -0.86, "N3": -0.86, "N4": -0.76, "H1": 0.53, "H2": 0.12, "H3": 0.14, "H4": 0.13, "H5": 0.13, "H6": 0.53}, "mean_basin_volumes_Å3": {"Ag": 21.6, "B": 1.0, "C": 9.4, "N": 12.2, "H": 5.1, "F": 16.2}}, "structure": {"cell": {"a": 5.198, "b": 7.634, "c": 12.745, "beta": 115.1}, "sites": [["Ag", "2a", -0.0011, 0.1255, 0.0008], ["B", "2a", 0.0719, 0.4007, 0.5046], ["C", "2a", 0.3153, 0.0122, 0.3551], ["C", "2a", 0.4019, 0.228, 0.7786], ["C", "2a", 0.4366, 0.0473, 0.7817], ["C", "2a", 0.5592, 0.0549, 0.219], ["C", "2a", 0.5689, 0.2364, 0.2126], ["C", "2a", 0.6958, 0.0055, 0.6515], ["N", "2a", 0.2127, 0.1218, 0.8924], ["N", "2a", 0.2678, 0.2665, 0.8453], ["N", "2a", 0.7051, 0.2746, 0.1467], ["N", "2a", 0.7838, 0.129, 0.1086], ["H", "2a", 0.1964, 0.3832, 0.8606], ["H", "2a", 0.2993, 0.1435, 0.3833], ["H", "2a", 0.4584, 0.3278, 0.7325], ["H", "2a", 0.4936, 0.3379, 0.2511], ["H", "2a", 0.7333, 0.1379, 0.6314], ["H", "2a", 0.7487, 0.3931, 0.1221], ["F", "2a", 0.3646, 0.3943, 0.5348], ["F", "2a", 0.9395, 0.5027, 0.9005], ["F", "2a", 0.9574, 0.2332, 0.489], ["F", "2a", 1.0263, 0.4874, 0.5928]], "relaxed_in": "r²SCAN+rVV10", "starting_structure": "a measured one from the Crystallography Open Database"}, "ground_state": {"method": "r²SCAN+rVV10", "program": "our DFT code", "energy_above_hull_meV_per_atom": 223, "magnetic_order": "none"}, "notes_on_the_results": {"notes": ["The basins leave out 3% of the cell, where the density is under 0.001 electrons per bohr³.", "The remaining notes are on the crystal's structure and ground state.", "The crystal's relaxation moved far from the starting structure.", "Its volume ends 8% smaller than in the measured structure from which it began. The calculation leaves out thermal and zero-point expansion."]}, "run_times": {"this_property": ["Our DFT code, r²SCAN+rVV10 single point with Bader charges (44 atoms, 105 k-points): 38 s on 16 vCPUs (AMD EPYC)."]}}